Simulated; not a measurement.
{"formula": "Na5Pr4Si4O16F", "space_group": "I-4", "property": "point defect", "of": {"defect": "interstitial H"}, "method": {"name": "HSE06 supercell at one k-point, with the atoms held where r²SCAN left them after a search in PBEsol, and corrected for its size", "program": "VASP 6.6.1, with our DFT code for the band gap and the permittivities, and pydefect 0.10.1 for the correction", "known_error": "Hydrogen's levels were 0.09 eV from measured ones on average in eight semiconductors, though in wide gaps it came out deep where a shallow state is also seen."}, "notes": ["Charges from +1 to −1 were calculated, in a supercell of 90 atoms whose images lie 11.8 Å apart. There, at one mean-value k-point, away from Γ, VASP relaxed eleven defect structures with PBEsol, and then, with r²SCAN, the best at each charge that the defect held. A relaxation stops, often at its first step in the second functional, once it is predicted to gain under 4 meV more in the first or 8 meV in the second, and that gain is counted. One that runs out of steps may have up to 50 meV left. The size correction (after Kumagai and Oba) uses a static permittivity of 10.5 to 16.8 by axis.", "Only its likeliest places were calculated, so a lower one may have been missed. Only the nearest neighbours are listed, so longer bonds may be left out.", "The remaining notes are on the crystal's structure and ground state.", "Pr is calculated as trivalent, with its 4f electrons held in the core, so their moment and levels are left out. Its PAW file is pslibrary's, regenerated with an added f projector that was set by agreement with VASP.", "Pr's filled 4f level can really lie above the anions' bands, and narrow the gap greatly.", "The gap in r²SCAN is usually too narrow, unless a real 4f level lies inside it."], "caution": "Some of these results are doubtful; see the notes after them.", "values": {"host_band_gap_eV": 6.24, "stable_charges": [1, -1], "transition_levels": [{"charges": "+1/-1", "above_valence_band_eV": 4.19, "below_conduction_band_eV": 2.05}]}, "structure": {"cell": {"a": 12.019, "c": 5.495}, "sites": [["Na", "2a", 0, 0, 0], ["Na", "8g", 0.0885, 0.3947, 0.4839], ["Pr", "8g", 0.1177, 0.8155, 0.48], ["Si", "8g", 0.1008, 0.2478, 0.991], ["O", "8g", 0.0371, 0.2183, 0.7378], ["O", "8g", 0.0452, 0.1832, 0.22], ["O", "8g", 0.1052, 0.3825, 0.0333], ["O", "8g", 0.2018, 0.7715, 0.0493], ["F", "2b", 0, 0, 0.5]], "relaxed_in": "r²SCAN", "starting_structure": "a calculated one from the Materials Project"}, "ground_state": {"method": "r²SCAN", "program": "our DFT code", "energy_above_hull_meV_per_atom": 0, "magnetic_order_without_4f_moments": "none"}, "notes_on_the_results": {"notes": ["VASP then ran HSE06 on three of the defect's structures and on the perfect cell, with the atoms held. Those are the states that were stable in r²SCAN or might become so, and the hybrid hasn't tested any other charge. The valence-band top is the perfect cell's highest level, moved by r²SCAN's step from its k-point to the true top, and the gap of 6.2 eV is HSE06's by our DFT code. The 4f electrons of Pr are held in the core, so any band edge, level or trapping that they would bring is left out.", "As the Fermi level rises through the gap, the defect's charge goes from +1 to −1. (+1/−1) lies 4.19 eV above the valence-band top and 2.05 eV below the conduction-band bottom. It takes more than one electron at once (negative U), and there the charge 0 lies 1.02 eV higher.", "Counting from the valence-band top, the study from r²SCAN's energies, in the same gap, has (+1/−1) at 4.09 eV.", "At a charge of +1, it has 1 O at 1.10 Å. At a charge of −1, it has 4 Na at 2.06 Å.", "HSE06 often makes so wide a gap too narrow, by a few tenths of an eV or, in the widest, by over 2 eV, so levels may lie further from one edge or both than is given, and one just inside the true gap may be missed."]}, "run_times": {"this_property": ["Our DFT code, r²SCAN single point (30 atoms, 24 k-points): 25 s on 4 vCPUs (Intel Xeon).", "Our DFT code, HSE06 single point with band energies (30 atoms, 24 k-points, bands at 1 k-point): 79 s on 16 vCPUs (AMD EPYC).", "Our DFT code, r²SCAN single point with band energies (30 atoms, 81 k-points, bands at 4 k-points): 14 s on 16 vCPUs (Intel Xeon).", "Our DFT code, r²SCAN DFPT Γ-point phonons, permittivity and Born charges with their ground state (30 atoms, 24 k-points): 25 min on 16 vCPUs (Intel Xeon).", "pydefect, finite-size charge corrections, 13 runs: 1 to 3 s each on 4 vCPUs (AMD EPYC), summing to 28 s.", "Its runs, timed or not, include those on the perfect crystal, and the semilocal search for the defect's structures."]}}